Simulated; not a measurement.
{"formula": "TiMoSn", "space_group": "I4/mmm", "property": "Mössbauer parameters", "of": {"nucleus": "119Sn"}, "method": {"name": "r²SCAN", "program": "dft", "known_error": "In our tests its isomer shifts missed 27 measured ones by 0.12 mm/s on average, and its splittings were typically a quarter off, and too large for tin(II)."}, "notes": ["The parameters are for atoms at rest. Velocities are for the γ ray of 23.87 keV. The splitting has the sign of eQVzz, for the excited level's tabulated quadrupole moment Q of −132 mb (Stone, IAEA, INDC(NDS)-0833, 2021).", "The hyperfine field rests on the calculated magnetic order, leaves out its orbital and dipolar parts, and isn't given as a value. At Sb in Pd₂MnSb it was 15% too large (Phys. Rev. C 13, OSTI 7362589).", "The isomer shift is against CaSnO₃ or SnO₂, from the density at the nucleus by a straight line that is fitted to the measured shifts of 27 sites. How well it ranks similar crystals hasn't been tested.", "Spin–orbit coupling is left out, which can move the gradients at and beside Sn. In our tests it moved some heavy elements' by next to nothing, and Bi's in Bi₂Se₃ by over half.", "The gradients are those of the magnetic state, whose order, uneven filling of the orbitals or slight distortion can give a site a gradient or an asymmetry that the structure's symmetry forbids."], "caution": "The crystal's structure or ground state is in some doubt; see the notes after the results.", "values": {"sites": {"Sn": {"isomer_shift_mm_per_s": 1.9, "quadrupole_splitting_mm_per_s": 0.19, "Vzz_1e21_V_per_m2": -2.26, "asymmetry": 0, "Vzz_axis": "along c (towards a neighbouring Sn)", "contact_hyperfine_field_T": null}}}, "structure": {"cell": {"a": 3.241, "c": 21.764}, "sites": [["Ti", "4e", 0, 0, 0.1459], ["Mo", "4e", 0, 0, 0.2842], ["Sn", "4e", 0, 0, 0.4335]], "relaxed_in": "r²SCAN", "starting_structure": "a calculated one from the Alexandria database"}, "ground_state": {"method": "r²SCAN", "program": "dft", "energy_above_hull_meV_per_atom": 97, "magnetic_order": "antiferromagnetic", "kind_of_order_is_decided_in_this_method": false}, "notes_on_the_results": {"notes": ["At Sn the calculation gives a contact hyperfine field of size 2.0 T.", "By Löwdin's projections, Sn's valence shell holds 1.41 s and 2.86 p electrons, of which the p orbital along the axis of Vzz holds 0.97 electrons, and the two across it 0.94 each on average. These counts move charge from anions to cations, so they compare only between sites with like neighbours, and to about 0.03 electron. In our tests an imbalance of under 0.2 electron followed the gradient poorly. In a few test crystals an s electron was worth about +3.6 mm/s of shift, and a p electron −0.4.", "The remaining notes are on the crystal's structure and ground state.", "The magnetic order is undecided, since the lowest states are too close to rank with confidence. DFT often gives a metal weak moments that the real one lacks, so this one's may not be real."]}, "run_times": {"this_property": ["r²SCAN single point with electric field gradients, 2 runs (12 atoms, spin-polarised): 23 s (484 k-points) and 44 s (784 k-points) on 16 vCPUs (AMD EPYC).", "r²SCAN single point (12 atoms, 512 k-points, spin-polarised): 34 s on 16 vCPUs (AMD EPYC).", "Together these used 27 vCPU-minutes."]}}